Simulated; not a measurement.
{"formula": "TaW", "space_group": "C2/m", "property": "surface energy and work function", "of": {"face": "(3 1 0)", "termination": "TaW, with TaW at 2.27 Å beneath it as cut"}, "method": {"name": "r²SCAN on a slab", "program": "dft", "known_error": "In our r²SCAN tests, work functions were 0.2 eV too low on average and up to 0.7 (37 faces of 16 crystals), and five elements' mean surface energies within 21% of measurement; compounds' are untested."}, "notes": ["The surface stress is rough: in our test on one face of a metal, it went from 0.8 to 1.9 N/m with the mesh and the thickness.", "The slab is bare and stoichiometric. A learned potential (PET-OMat) chose its cut and starting positions, from which r²SCAN relaxed it. A reconstruction may have been missed, and no other thickness was tried.", "The values leave out spin–orbit coupling."], "structure": {"cell": {"a": 10.225, "b": 3.216, "c": 6.505, "beta": 109.19}, "sites": [["Ta", "2a", 0, 0, 0], ["Ta", "4i", 0.3321, 0, 0.1743], ["W", "2c", 0, 0, 0.5], ["W", "4i", 0.3345, 0, 0.6604]], "relaxed_in": "r²SCAN", "starting_structure": "a calculated one from the Alexandria database", "slab": {"atoms": 30, "thickness_A": 11.4, "surface_cell": {"a": 6.51, "b": 7.03, "gamma": 76.2}}}, "values": {"surface_energy_J_per_m2": 3.05, "work_function_eV": 4.81, "tensile_surface_stress_averaged_over_directions_N_per_m": 4.3, "outer_atoms_move_out_from_slab_middle_A": {"Ta": -0.01, "W": -0.11}}, "ground_state": {"method": "r²SCAN", "program": "dft", "energy_above_hull_meV_per_atom": 32, "magnetic_order": "none"}, "notes_on_the_results": {"notes": ["The cut breaks 18.0 Ta–Ta (2.84 to 3.22 Å), 18.0 Ta–W (2.76 to 3.22 Å) and 18.0 W–W (2.75 to 3.23 Å) bonds per nm², for the two new faces together.", "The remaining notes are on the crystal's structure and ground state.", "The crystal lies 32 meV per atom above another structure of this formula, one from OQMD in space group Imma."]}, "run_times": {"this_property": ["The learned potential PET-OMat, first guess at the structure, which DFT may not use (6 atoms): 9 s on 4 vCPUs (AMD EPYC).", "The learned potential PET-OMat, screening and relaxations of candidate slabs, 3 runs (at most 112 atoms): from 29 s (1 face) to 2.1 min (14 faces) on 16 vCPUs, summing to 3.1 min.", "r²SCAN relaxation in a fixed cell, 4 runs (cell with vacuum): from 22 s (18 atoms, 72 k-points, 7 steps) to 78 s (30 atoms, 36 k-points, 6 steps) on 16 vCPUs, summing to 3.2 min.", "r²SCAN single point, 8 runs: from 18 s (18 atoms, 153 k-points, cell with vacuum) to 60 s (36 atoms, 102 k-points, cell with vacuum) on 16 vCPUs (AMD EPYC), summing to 4.3 min.", "Together these used 2.8 vCPU-hours.", "These runs were for 4 cuts of its faces together."]}}